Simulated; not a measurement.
{"series": "Exchange of X in Ti(OMe)3X with H2O, in the gas", "what_changes": "the ligand X", "about": "These values are gathered from the members' own records, and the series may have further members that aren't given here. A pair of members is compared in the methods that have both. The methods disagree on it if two put it in opposite orders, each by more than any stated margin, and it's otherwise too close to tell if one is within that margin. Signs are counted likewise. A percentage is null where the mean size is within the margin. Agreement between methods doesn't show that they're right.", "quantities": [{"quantity": "the reaction's enthalpy at 298 K, in kJ/mol", "methods_and_checks": ["Single points, in Gaussian bases, on PBE0-D3(BJ) structures, with shared vibrational and spin–orbit terms. CCSD(T) is in a triple-zeta basis, with MP2's correction to quadruple zeta. A member may never have been made. The check that follows covers only the members that are marked as within it. On 30 measured exchange enthalpies (nearly all the mean, per ligand, of replacing all of a centre's halides, methyls or hydrides with HF or water), ωB97M-V is off by a mean of 5 kJ/mol (11%), and passes the marks that were set beforehand."], "members": [{"member": "TiCp(OMe)3 (X = Cp)", "ωB97M-V": 7.6, "PBE0-D3(BJ)": 11.9, "r²SCAN-D4": 8.7, "ωB97M(2)": 19.9, "CCSD(T)": 18.3}, {"member": "Ti(C5Me5)(OMe)3 (X = C5Me5, pentamethylcyclopentadienyl)", "ωB97M-V": 19.3, "PBE0-D3(BJ)": 19.8, "r²SCAN-D4": 13.9, "ωB97M(2)": 32.7, "CCSD(T)": 33.0}, {"member": "Ti(OMe)4 (X = OMe, methoxo)", "ωB97M-V": 8.9, "PBE0-D3(BJ)": 11.2, "r²SCAN-D4": 11.6, "ωB97M(2)": 11.7, "CCSD(T)": 13.1}], "agreement": {"margin": 4.0, "all methods": {"on_each_member's_sign": {"agree": 3, "disagree": 0}, "on_each_pair's_order": {"agree": 1, "disagree": 0, "too_close_to_tell": 2}}, "PBE0-D3(BJ) against ωB97M-V": {"on_each_member's_sign": {"agree": 3, "disagree": 0}, "on_each_pair's_order": {"agree": 2, "disagree": 0, "too_close_to_tell": 1}, "mean_difference": 2.37, "mean_absolute_difference_as_percent_of_the_mean_size": 19.8, "mean_absolute_difference_in_changes_between_members_as_percent_of_their_mean_size": 32.5}, "r²SCAN-D4 against ωB97M-V": {"on_each_member's_sign": {"agree": 3, "disagree": 0}, "on_each_pair's_order": {"agree": 1, "disagree": 0, "too_close_to_tell": 2}, "mean_difference": -0.533, "mean_absolute_difference_as_percent_of_the_mean_size": 25.7, "mean_absolute_difference_in_changes_between_members_as_percent_of_their_mean_size": 69.2}, "ωB97M(2) against ωB97M-V": {"on_each_member's_sign": {"agree": 3, "disagree": 0}, "on_each_pair's_order": {"agree": 2, "disagree": 0, "too_close_to_tell": 1}, "mean_difference": 9.5, "mean_absolute_difference_as_percent_of_the_mean_size": 79.6, "mean_absolute_difference_in_changes_between_members_as_percent_of_their_mean_size": 90.6}, "CCSD(T) against ωB97M-V": {"on_each_member's_sign": {"agree": 3, "disagree": 0}, "on_each_pair's_order": {"agree": 2, "disagree": 0, "too_close_to_tell": 1}, "mean_difference": 9.53, "mean_absolute_difference_as_percent_of_the_mean_size": 79.9, "mean_absolute_difference_in_changes_between_members_as_percent_of_their_mean_size": 81.2}}}, {"quantity": "the saddle point's enthalpy over the separate reactants at 298 K, in kJ/mol", "methods_and_checks": ["Single points, in Gaussian bases, on PBE0-D3(BJ) structures, with shared vibrational and spin–orbit terms. CCSD(T) is in a triple-zeta basis, with MP2's correction to quadruple zeta. A member may never have been made. The check that follows covers only the members that are marked as within it. A check on 9 measured activation energies (of β-hydride elimination from alkyls of B, Al and Ga, and of the decay of SiH4, Si2H6 and GeH4) missed its marks, as only 5 gave a saddle in PBE0. With ωB97M-V added for such saddles, 9 of the same cases give one, and ωB97M-V is off by a mean of 10 kJ/mol (6.3%), and most on Si2H6, whose saddle lies under its products. Its changes between like molecules are 83% off, and too few are clear for a verdict. Any complex of the two reactants isn't calculated here. Where a Lewis acid meets a base such as NH3 or H2O, the barrier from their complex can be higher by 100 kJ/mol or more."], "members": [{"member": "TiCp(OMe)3 (X = Cp)", "ωB97M-V": 82.2, "PBE0-D3(BJ)": 73.1, "r²SCAN-D4": 57.7, "ωB97M(2)": 88.3, "CCSD(T)": 87.8}, {"member": "Ti(C5Me5)(OMe)3 (X = C5Me5, pentamethylcyclopentadienyl)", "ωB97M-V": 115.8, "PBE0-D3(BJ)": 104.1, "r²SCAN-D4": 85.4, "ωB97M(2)": 120.0}, {"member": "Ti(OMe)4 (X = OMe, methoxo)", "note": "In enthalpy the saddle lies below the separate products, so parting those takes more than this barrier.", "ωB97M-V": 8.6, "PBE0-D3(BJ)": 6.3, "r²SCAN-D4": -3.5, "ωB97M(2)": 7.9, "CCSD(T)": 5.7}], "agreement": {"margin": 4.0, "all methods": {"on_each_member's_sign": {"agree": 2, "disagree": 0, "too_close_to_tell": 1}, "on_each_pair's_order": {"agree": 3, "disagree": 0}}, "PBE0-D3(BJ) against ωB97M-V": {"on_each_member's_sign": {"agree": 3, "disagree": 0}, "on_each_pair's_order": {"agree": 3, "disagree": 0}, "mean_difference": -7.7, "mean_absolute_difference_as_percent_of_the_mean_size": 11.2, "mean_absolute_difference_in_changes_between_members_as_percent_of_their_mean_size": 8.8}, "r²SCAN-D4 against ωB97M-V": {"on_each_member's_sign": {"agree": 2, "disagree": 0, "too_close_to_tell": 1}, "on_each_pair's_order": {"agree": 3, "disagree": 0}, "mean_difference": -22.3, "mean_absolute_difference_as_percent_of_the_mean_size": 32.4, "mean_absolute_difference_in_changes_between_members_as_percent_of_their_mean_size": 17.1}, "ωB97M(2) against ωB97M-V": {"on_each_member's_sign": {"agree": 3, "disagree": 0}, "on_each_pair's_order": {"agree": 3, "disagree": 0}, "mean_difference": 3.2, "mean_absolute_difference_as_percent_of_the_mean_size": 5.3, "mean_absolute_difference_in_changes_between_members_as_percent_of_their_mean_size": 6.3}, "CCSD(T) against ωB97M-V": {"on_each_member's_sign": {"agree": 2, "disagree": 0}, "on_each_pair's_order": {"agree": 1, "disagree": 0}, "mean_difference": 1.35, "mean_absolute_difference_as_percent_of_the_mean_size": 9.4, "mean_absolute_difference_in_changes_between_members_as_percent_of_their_mean_size": 11.5}}}]}